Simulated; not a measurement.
{"material": "amorphous Ta₀.₇In₀.₃O₂.₂ on GaN", "family": "amorphous insulators on GaN and silicon carbide", "design": {"channel": "GaN", "host": "Ta", "guest": "In", "share": 0.3, "nitrogen": 0}, "what": "one periodic stack of amorphous Ta₀.₇In₀.₃O₂.₂ and GaN(0001), with two interfaces", "formula": "Ga120In10Ta24H18N120O84", "method": "Quenched from the melt with the learned potential PET-MAD, and partly relaxed in r²SCAN with the channel's inner planes held. The barriers use this stack's line-up, HSE06 edges for the channel, and dielectric-dependent PBE0 edges for the vibrating glass. The channel is two mirrored halves, whose backs are capped with hydrogen and face each other across a gap.", "check_against_measurements": {"summary": "Barriers for holes were compared with 18 photoemission values from three groups, mostly of simple oxides on GaN. A change of insulator within one group's values was 0.63 eV off, against 1.03 eV for predicting no change, but among the metal oxides alone it was hardly better than predicting no change. Barriers for electrons failed the same check (1.6 eV off, no better than no change), and oxynitrides, the interface's own dipole and the other properties are unchecked.", "properties": {"barrier for holes": {"bar": "missed, with an error in a change of 0.63 eV, where 0.5 was allowed and predicting no change gives 1.03", "least_change_taken_as_resolved": "0.65 eV"}}, "failed": {"barrier for electrons": "an error in a change of 1.63 eV, against a bar of 0.50 and 1.60 for predicting no change"}}, "known_limit": "Against 12 measured cases on GaN and SiC, ten of this method's conduction edges were within about 0.8 eV, as often high as low. MgO's was about 3 eV too low, and that of an oxide of Al and Ti 1.5 eV too high. So a change in the barrier for electrons between insulators was no better than predicting none.", "caveats": ["By our own rule, a cell is partly crystallised if its cations' strongest Bragg peak is over half a perfect crystal's. Glassy ones have 0.15 to 0.4 of it, and some lie between.", "The hybrid's gaps of these glasses can miss those of real films by about 2 eV either way. Silica's is 9.9 eV against a measured 8.9 (Afanas'ev and Stesmans, 2000), and MgO's barriers on GaN are 2.3 eV for holes and 0.1 for electrons, against a measured 1.2 and 2.8 (Supardan and colleagues, 2019)."], "against_photoemission": "This very pair wasn't compared. In the check's Ta₂O₅ on GaN, the insulator's conduction edge over the channel's valence edge is 0.78 eV above one group's measured value, and the barrier for holes is 0.44 eV above one group's measured value. This design may miss by another amount.", "quench_ps": 13.8, "partly_crystallised": false, "strongest_bragg_peak_of_the_cations": 0.267, "barriers_ev": {"electrons": 1.087, "holes": 1.17}, "r2scan_gap_at_one_k_point_ev": 2.219, "largest_force_left_ev_angstrom": 0.079, "structure_from_learned_potential": {"lattice_angstrom": [[9.567, 5.524, 0.0], [-9.567, 5.524, 0.0], [0.0, 0.0, 47.271]], "sites_fractional": [["Ga", 0.0028, 0.5007, 0.5953], ["Ga", 0.1714, 0.831, 0.5938], ["Ga", 0.998, 0.9968, 0.5928], ["Ga", 0.1704, 0.3346, 0.5933], ["Ga", 0.3358, 0.662, 0.5928], ["Ga", 0.3323, 0.1665, 0.5925], ["Ga", 0.5017, 0.5018, 0.5933], ["Ga", 0.6644, 0.8379, 0.593], ["Ga", 0.4968, 0.0037, 0.5927], ["Ga", 0.6662, 0.3349, 0.5952], ["Ga", 0.8378, 0.6711, 0.5944], ["Ga", 0.8317, 0.167, 0.594], ["N", 0.1676, 0.6627, 0.5799], ["N", 0.3302, 0.999, 0.5791], ["N", 0.1644, 0.1646, 0.5798], ["N", 0.3358, 0.498, 0.5788], ["N", 0.4951, 0.834, 0.5795], ["N", 0.502, 0.3351, 0.58], ["N", 0.6695, 0.6711, 0.5808], ["N", 0.8332, 0.0017, 0.5796], ["N", 0.6673, 0.1699, 0.5801], ["N", 0.8355, 0.5013, 0.5816], ["N", 0.0049, 0.8332, 0.5803], ["N", 0.001, 0.3343, 0.5809], ["Ga", 0.1665, 0.6657, 0.5388], ["Ga", 0.3327, 0.9995, 0.5383], ["Ga", 0.1663, 0.1664, 0.5387], ["Ga", 0.3337, 0.4996, 0.5382], ["Ga", 0.499, 0.8333, 0.5385], ["Ga", 0.5008, 0.3337, 0.5388], ["Ga", 0.6672, 0.6674, 0.5391], ["Ga", 0.8334, 0.0006, 0.5386], ["Ga", 0.6671, 0.1676, 0.5389], ["Ga", 0.8338, 0.4999, 0.5396], ["Ga", 0.0009, 0.8332, 0.5389], ["Ga", 0.0002, 0.3338, 0.5393], ["N", 0.0, 0.5, 0.5251], ["N", 0.1667, 0.8333, 0.5251], ["N", 0.0, 0.0, 0.5251], ["N", 0.1667, 0.3333, 0.5251], ["N", 0.3333, 0.6667, 0.5251], ["N", 0.3333, 0.1667, 0.5251], ["N", 0.5, 0.5, 0.5251], ["N", 0.6667, 0.8333, 0.5251], ["N", 0.5, 0.0, 0.5251], ["N", 0.6667, 0.3333, 0.5251], ["N", 0.8333, 0.6667, 0.5251], ["N", 0.8333, 0.1667, 0.5251], ["Ga", 0.0, 0.5, 0.4837], ["Ga", 0.1667, 0.8333, 0.4837], ["Ga", 0.0, 0.0, 0.4837], ["Ga", 0.1667, 0.3333, 0.4837], ["Ga", 0.3333, 0.6667, 0.4837], ["Ga", 0.3333, 0.1667, 0.4837], ["Ga", 0.5, 0.5, 0.4837], ["Ga", 0.6667, 0.8333, 0.4837], ["Ga", 0.5, 0.0, 0.4837], ["Ga", 0.6667, 0.3333, 0.4837], ["Ga", 0.8333, 0.6667, 0.4837], ["Ga", 0.8333, 0.1667, 0.4837], ["N", 0.1667, 0.6667, 0.4701], ["N", 0.3333, 1.0, 0.4701], ["N", 0.1667, 0.1667, 0.4701], ["N", 0.3333, 0.5, 0.4701], ["N", 0.5, 0.8333, 0.4701], ["N", 0.5, 0.3333, 0.4701], ["N", 0.6667, 0.6667, 0.4701], ["N", 0.8333, 1.0, 0.4701], ["N", 0.6667, 0.1667, 0.4701], ["N", 0.8333, 0.5, 0.4701], ["N", 0.0, 0.8333, 0.4701], ["N", 1.0, 0.3333, 0.4701], ["Ga", 0.1667, 0.6667, 0.4287], ["Ga", 0.3333, 1.0, 0.4287], ["Ga", 0.1667, 0.1667, 0.4287], ["Ga", 0.3333, 0.5, 0.4287], ["Ga", 0.5, 0.8333, 0.4287], ["Ga", 0.5, 0.3333, 0.4287], ["Ga", 0.6667, 0.6667, 0.4287], ["Ga", 0.8333, 1.0, 0.4287], ["Ga", 0.6667, 0.1667, 0.4287], ["Ga", 0.8333, 0.5, 0.4287], ["Ga", 0.0, 0.8333, 0.4287], ["Ga", 1.0, 0.3333, 0.4287], ["N", 0.0, 0.5, 0.4152], ["N", 0.1667, 0.8333, 0.4152], ["N", 0.0, 0.0, 0.4152], ["N", 0.1667, 0.3333, 0.4152], ["N", 0.3333, 0.6667, 0.4152], ["N", 0.3333, 0.1667, 0.4152], ["N", 0.5, 0.5, 0.4152], ["N", 0.6667, 0.8333, 0.4152], ["N", 0.5, 0.0, 0.4152], ["N", 0.6667, 0.3333, 0.4152], ["N", 0.8333, 0.6667, 0.4152], ["N", 0.8333, 0.1667, 0.4152], ["Ga", 0.0, 0.5, 0.3738], ["Ga", 0.1667, 0.8333, 0.3738], ["Ga", 0.0, 0.0, 0.3738], ["Ga", 0.1667, 0.3333, 0.3738], ["Ga", 0.3333, 0.6667, 0.3738], ["Ga", 0.3333, 0.1667, 0.3738], ["Ga", 0.5, 0.5, 0.3738], ["Ga", 0.6667, 0.8333, 0.3738], ["Ga", 0.5, 0.0, 0.3738], ["Ga", 0.6667, 0.3333, 0.3738], ["Ga", 0.8333, 0.6667, 0.3738], ["Ga", 0.8333, 0.1667, 0.3738], ["N", 0.1667, 0.6667, 0.3602], ["N", 0.3333, 1.0, 0.3602], ["N", 0.1667, 0.1667, 0.3602], ["N", 0.3333, 0.5, 0.3602], ["N", 0.5, 0.8333, 0.3602], ["N", 0.5, 0.3333, 0.3602], ["N", 0.6667, 0.6667, 0.3602], ["N", 0.8333, 1.0, 0.3602], ["N", 0.6667, 0.1667, 0.3602], ["N", 0.8333, 0.5, 0.3602], ["N", 0.0, 0.8333, 0.3602], ["N", 1.0, 0.3333, 0.3602], ["H", 0.3333, 1.0, 0.3387], ["H", 0.1667, 0.1667, 0.3387], ["H", 0.3333, 0.5, 0.3387], ["H", 0.5, 0.8333, 0.3387], ["H", 0.6667, 0.6667, 0.3387], ["H", 0.6667, 0.1667, 0.3387], ["H", 0.8333, 0.5, 0.3387], ["H", 0.0, 0.8333, 0.3387], ["H", 1.0, 0.3333, 0.3387], ["Ga", 0.9994, 0.4985, 0.0008], ["Ga", 0.1635, 0.8383, 0.9988], ["Ga", 0.9972, 0.0006, 0.0011], ["Ga", 0.1676, 0.3343, 0.0004], ["Ga", 0.3328, 0.6658, 0.9973], ["Ga", 0.3343, 0.1703, 0.0024], ["Ga", 0.5006, 0.5035, 0.9988], ["Ga", 0.6682, 0.834, 0.0015], ["Ga", 0.4992, 0.0008, 0.0011], ["Ga", 0.6694, 0.336, 0.0005], ["Ga", 0.8279, 0.6612, 0.0021], ["Ga", 0.833, 0.1661, 0.0012], ["N", 0.1674, 0.6712, 0.0114], ["N", 0.3317, 0.0007, 0.0137], ["N", 0.1649, 0.1669, 0.0143], ["N", 0.3335, 0.5015, 0.0134], ["N", 0.4984, 0.832, 0.0125], ["N", 0.5025, 0.3378, 0.0129], ["N", 0.6629, 0.6663, 0.0149], ["N", 0.8325, 0.0009, 0.0145], ["N", 0.6661, 0.1662, 0.014], ["N", 0.835, 0.4992, 0.015], ["N", 0.9955, 0.8321, 0.0134], ["N", 0.001, 0.3318, 0.0141], ["Ga", 0.1674, 0.6676, 0.0539], ["Ga", 0.3329, 0.9996, 0.055], ["Ga", 0.1662, 0.1671, 0.0553], ["Ga", 0.3339, 0.5006, 0.0544], ["Ga", 0.4993, 0.8323, 0.0544], ["Ga", 0.5011, 0.3351, 0.0547], ["Ga", 0.6656, 0.6661, 0.0554], ["Ga", 0.8333, 0.0002, 0.0554], ["Ga", 0.6667, 0.1667, 0.0551], ["Ga", 0.8337, 0.4997, 0.0555], ["Ga", 0.9996, 0.8331, 0.0548], ["Ga", 0.0005, 0.3331, 0.0551], ["N", 0.0, 0.5, 0.0685], ["N", 0.1667, 0.8333, 0.0685], ["N", 0.0, 0.0, 0.0685], ["N", 0.1667, 0.3333, 0.0685], ["N", 0.3333, 0.6667, 0.0685], ["N", 0.3333, 0.1667, 0.0685], ["N", 0.5, 0.5, 0.0685], ["N", 0.6667, 0.8333, 0.0685], ["N", 0.5, 0.0, 0.0685], ["N", 0.6667, 0.3333, 0.0685], ["N", 0.8333, 0.6667, 0.0685], ["N", 0.8333, 0.1667, 0.0685], ["Ga", 0.0, 0.5, 0.1099], ["Ga", 0.1667, 0.8333, 0.1099], ["Ga", 0.0, 0.0, 0.1099], ["Ga", 0.1667, 0.3333, 0.1099], ["Ga", 0.3333, 0.6667, 0.1099], ["Ga", 0.3333, 0.1667, 0.1099], ["Ga", 0.5, 0.5, 0.1099], ["Ga", 0.6667, 0.8333, 0.1099], ["Ga", 0.5, 0.0, 0.1099], ["Ga", 0.6667, 0.3333, 0.1099], ["Ga", 0.8333, 0.6667, 0.1099], ["Ga", 0.8333, 0.1667, 0.1099], ["N", 0.1667, 0.6667, 0.1234], ["N", 0.3333, 1.0, 0.1234], ["N", 0.1667, 0.1667, 0.1234], ["N", 0.3333, 0.5, 0.1234], ["N", 0.5, 0.8333, 0.1234], ["N", 0.5, 0.3333, 0.1234], ["N", 0.6667, 0.6667, 0.1234], ["N", 0.8333, 1.0, 0.1234], ["N", 0.6667, 0.1667, 0.1234], ["N", 0.8333, 0.5, 0.1234], ["N", 0.0, 0.8333, 0.1234], ["N", 1.0, 0.3333, 0.1234], ["Ga", 0.1667, 0.6667, 0.1648], ["Ga", 0.3333, 1.0, 0.1648], ["Ga", 0.1667, 0.1667, 0.1648], ["Ga", 0.3333, 0.5, 0.1648], ["Ga", 0.5, 0.8333, 0.1648], ["Ga", 0.5, 0.3333, 0.1648], ["Ga", 0.6667, 0.6667, 0.1648], ["Ga", 0.8333, 1.0, 0.1648], ["Ga", 0.6667, 0.1667, 0.1648], ["Ga", 0.8333, 0.5, 0.1648], ["Ga", 0.0, 0.8333, 0.1648], ["Ga", 1.0, 0.3333, 0.1648], ["N", 0.0, 0.5, 0.1784], ["N", 0.1667, 0.8333, 0.1784], ["N", 0.0, 0.0, 0.1784], ["N", 0.1667, 0.3333, 0.1784], ["N", 0.3333, 0.6667, 0.1784], ["N", 0.3333, 0.1667, 0.1784], ["N", 0.5, 0.5, 0.1784], ["N", 0.6667, 0.8333, 0.1784], ["N", 0.5, 0.0, 0.1784], ["N", 0.6667, 0.3333, 0.1784], ["N", 0.8333, 0.6667, 0.1784], ["N", 0.8333, 0.1667, 0.1784], ["Ga", 0.0, 0.5, 0.2198], ["Ga", 0.1667, 0.8333, 0.2198], ["Ga", 0.0, 0.0, 0.2198], ["Ga", 0.1667, 0.3333, 0.2198], ["Ga", 0.3333, 0.6667, 0.2198], ["Ga", 0.3333, 0.1667, 0.2198], ["Ga", 0.5, 0.5, 0.2198], ["Ga", 0.6667, 0.8333, 0.2198], ["Ga", 0.5, 0.0, 0.2198], ["Ga", 0.6667, 0.3333, 0.2198], ["Ga", 0.8333, 0.6667, 0.2198], ["Ga", 0.8333, 0.1667, 0.2198], ["N", 0.1667, 0.6667, 0.2333], ["N", 0.3333, 1.0, 0.2333], ["N", 0.1667, 0.1667, 0.2333], ["N", 0.3333, 0.5, 0.2333], ["N", 0.5, 0.8333, 0.2333], ["N", 0.5, 0.3333, 0.2333], ["N", 0.6667, 0.6667, 0.2333], ["N", 0.8333, 1.0, 0.2333], ["N", 0.6667, 0.1667, 0.2333], ["N", 0.8333, 0.5, 0.2333], ["N", 0.0, 0.8333, 0.2333], ["N", 1.0, 0.3333, 0.2333], ["H", 0.3333, 1.0, 0.2549], ["H", 0.1667, 0.1667, 0.2549], ["H", 0.3333, 0.5, 0.2549], ["H", 0.5, 0.8333, 0.2549], ["H", 0.6667, 0.6667, 0.2549], ["H", 0.6667, 0.1667, 0.2549], ["H", 0.8333, 0.5, 0.2549], ["H", 0.0, 0.8333, 0.2549], ["H", 1.0, 0.3333, 0.2549], ["O", 0.9635, 0.2717, 0.6829], ["O", 0.6591, 0.995, 0.8589], ["Ta", 0.9865, 0.616, 0.7104], ["O", 0.0734, 0.6486, 0.8029], ["Ta", 0.486, 0.028, 0.9245], ["O", 0.2346, 0.0625, 0.809], ["O", 0.5482, 0.695, 0.8058], ["In", 0.4185, 0.78, 0.819], ["O", 0.1868, 0.2557, 0.7351], ["O", 0.2775, 0.5695, 0.8045], ["Ta", 0.3136, 0.4872, 0.9371], ["O", 0.5009, 0.51, 0.6323], ["O", 0.2578, 0.1635, 0.8656], ["O", 0.343, 0.1623, 0.6307], ["Ta", 0.9717, 0.378, 0.8804], ["O", 0.8938, 0.4505, 0.9085], ["O", 0.9984, 0.4551, 0.7175], ["O", 0.1949, 0.7995, 0.6317], ["O", 0.9724, 0.4544, 0.9634], ["In", 0.7545, 0.0166, 0.7227], ["Ta", 0.2366, 0.3131, 0.8809], ["O", 0.5734, 0.4862, 0.8214], ["O", 0.3263, 0.6387, 0.9586], ["O", 0.685, 0.3221, 0.9624], ["Ta", 0.1057, 0.3567, 0.7123], ["O", 0.8902, 0.6661, 0.8455], ["In", 0.1854, 0.1021, 0.7075], ["O", 0.775, 0.9561, 0.9096], ["O", 0.799, 0.8772, 0.7423], ["Ta", 0.5911, 0.964, 0.6566], ["O", 0.0821, 0.1002, 0.9128], ["O", 0.1493, 0.8855, 0.9609], ["O", 0.9753, 0.9811, 0.6317], ["O", 0.0224, 0.5102, 0.6361], ["Ta", 0.4091, 0.4929, 0.8146], ["O", 0.8329, 0.1562, 0.9612], ["O", 0.0064, 0.0264, 0.9616], ["Ta", 0.8286, 0.3292, 0.9403], ["O", 0.4872, 0.1305, 0.8472], ["O", 0.103, 0.6865, 0.7465], ["Ta", 0.9099, 0.836, 0.6644], ["O", 0.3283, 0.3486, 0.79], ["O", 0.3324, 0.0755, 0.6872], ["O", 0.4886, 0.8848, 0.9056], ["Ta", 0.0752, 0.698, 0.8393], ["O", 0.7075, 0.0922, 0.7602], ["In", 0.7292, 0.6893, 0.821], ["O", 0.1883, 0.3488, 0.961], ["O", 0.2111, 0.5044, 0.6792], ["Ta", 0.3495, 0.4478, 0.6612], ["O", 0.5191, 0.8805, 0.7304], ["Ta", 0.5003, 0.9744, 0.764], ["O", 0.938, 0.2092, 0.7356], ["Ta", 0.9128, 0.0826, 0.9317], ["O", 0.316, 0.1775, 0.9634], ["O", 0.3526, 0.3578, 0.9132], ["O", 0.0249, 0.4131, 0.7758], ["Ta", 0.8995, 0.2209, 0.7765], ["O", 0.9928, 0.1362, 0.7899], ["O", 0.7343, 0.7945, 0.8601], ["In", 0.9119, 0.8124, 0.8779], ["O", 0.4831, 0.9923, 0.9623], ["O", 0.5012, 0.5312, 0.959], ["O", 0.2462, 0.5411, 0.7382], ["Ta", 0.6886, 0.6874, 0.9417], ["O", 0.0079, 0.7817, 0.6873], ["O", 0.1702, 0.6963, 0.6912], ["O", 0.8636, 0.6526, 0.7348], ["O", 0.1858, 0.3267, 0.6318], ["Ta", 0.1761, 0.6044, 0.7707], ["O", 0.6201, 0.1527, 0.6753], ["Ta", 0.6566, 0.13, 0.8376], ["O", 0.8319, 0.4964, 0.6837], ["O", 0.3193, 0.0345, 0.9146], ["O", 0.8437, 0.7526, 0.9172], ["O", 0.8041, 0.2835, 0.8613], ["O", 0.0541, 0.2708, 0.8671], ["O", 0.2768, 0.8463, 0.8376], ["O", 0.4578, 0.5772, 0.6882], ["In", 0.0093, 0.1635, 0.6532], ["O", 0.5003, 0.0398, 0.6312], ["In", 0.3843, 0.6971, 0.7082], ["O", 0.4211, 0.8196, 0.6708], ["In", 0.8265, 0.3262, 0.6611], ["O", 0.5455, 0.9938, 0.8067], ["O", 0.3214, 0.6172, 0.6318], ["Ta", 0.4639, 0.1792, 0.66], ["O", 0.345, 0.7927, 0.7762], ["O", 0.197, 0.459, 0.9047], ["O", 0.7923, 0.2204, 0.8085], ["O", 0.9942, 0.014, 0.6856], ["In", 0.1828, 0.1594, 0.7748], ["Ta", 0.1961, 0.6571, 0.6528], ["O", 0.1011, 0.9789, 0.7471], ["O", 0.7083, 0.8374, 0.9628], ["Ta", 0.1882, 0.0439, 0.9405], ["Ta", 0.5928, 0.8141, 0.8829], ["O", 0.6537, 0.1798, 0.9166], ["O", 0.8325, 0.1725, 0.6332], ["O", 0.8495, 0.6891, 0.6332], ["O", 0.7724, 0.6157, 0.9655], ["O", 0.3382, 0.4354, 0.8524], ["O", 0.9355, 0.251, 0.9152], ["O", 0.4827, 0.354, 0.6733], ["O", 0.8857, 0.79, 0.7919], ["O", 0.1088, 0.883, 0.8617], ["O", 0.6377, 0.8724, 0.6296], ["Ta", 0.9186, 0.8213, 0.7538], ["Ta", 0.2853, 0.0365, 0.8434], ["O", 0.7365, 0.7263, 0.6785], ["O", 0.551, 0.6695, 0.9112], ["O", 0.7308, 0.9843, 0.6816], ["O", 0.2118, 0.2858, 0.684], ["O", 0.4483, 0.7199, 0.8592], ["In", 0.6777, 0.5276, 0.6594], ["O", 0.6679, 0.3482, 0.635], ["O", 0.4278, 0.0787, 0.7559], ["O", 0.0741, 0.5559, 0.8609]]}, "structure_after_r2scan": {"lattice_angstrom": [[9.567, 5.524, 0.0], [-9.567, 5.524, 0.0], [0.0, 0.0, 47.271]], "sites_fractional": [["Ga", 0.003, 0.4998, 0.595], ["Ga", 0.1715, 0.8303, 0.5937], ["Ga", 0.9983, 0.9957, 0.5925], ["Ga", 0.1714, 0.3345, 0.5933], ["Ga", 0.3355, 0.6619, 0.5922], ["Ga", 0.3329, 0.1658, 0.5925], ["Ga", 0.5016, 0.5011, 0.5935], ["Ga", 0.6649, 0.837, 0.5926], ["Ga", 0.4977, 0.0029, 0.5925], ["Ga", 0.6665, 0.3341, 0.5951], ["Ga", 0.8377, 0.6699, 0.594], ["Ga", 0.8327, 0.1663, 0.5938], ["N", 0.1674, 0.6623, 0.5796], ["N", 0.3309, 0.9984, 0.5792], ["N", 0.1651, 0.1642, 0.5798], ["N", 0.3364, 0.4978, 0.5788], ["N", 0.496, 0.8339, 0.5794], ["N", 0.5022, 0.3346, 0.5801], ["N", 0.6694, 0.6701, 0.5807], ["N", 0.8338, 0.001, 0.5794], ["N", 0.6679, 0.1693, 0.5801], ["N", 0.8356, 0.5004, 0.5814], ["N", 0.0052, 0.8323, 0.5801], ["N", 0.0022, 0.3339, 0.5808], ["Ga", 0.1664, 0.6658, 0.5387], ["Ga", 0.3327, 0.9994, 0.5384], ["Ga", 0.1665, 0.1665, 0.5387], ["Ga", 0.3338, 0.4995, 0.5382], ["Ga", 0.4991, 0.8335, 0.5384], ["Ga", 0.5008, 0.3338, 0.5389], ["Ga", 0.667, 0.6671, 0.5391], ["Ga", 0.8334, 0.0006, 0.5385], ["Ga", 0.6671, 0.1676, 0.5389], ["Ga", 0.8338, 0.4998, 0.5395], ["Ga", 0.001, 0.8331, 0.5388], ["Ga", 0.0004, 0.3338, 0.5392], ["N", 0.0, 0.5, 0.5251], ["N", 0.1667, 0.8333, 0.5251], ["N", 0.0, 0.0, 0.5251], ["N", 0.1667, 0.3333, 0.5251], ["N", 0.3333, 0.6667, 0.5251], ["N", 0.3333, 0.1667, 0.5251], ["N", 0.5, 0.5, 0.5251], ["N", 0.6667, 0.8333, 0.5251], ["N", 0.5, 0.0, 0.5251], ["N", 0.6667, 0.3333, 0.5251], ["N", 0.8333, 0.6667, 0.5251], ["N", 0.8333, 0.1667, 0.5251], ["Ga", 0.0, 0.5, 0.4837], ["Ga", 0.1667, 0.8333, 0.4837], ["Ga", 0.0, 0.0, 0.4837], ["Ga", 0.1667, 0.3333, 0.4837], ["Ga", 0.3333, 0.6667, 0.4837], ["Ga", 0.3333, 0.1667, 0.4837], ["Ga", 0.5, 0.5, 0.4837], ["Ga", 0.6667, 0.8333, 0.4837], ["Ga", 0.5, 0.0, 0.4837], ["Ga", 0.6667, 0.3333, 0.4837], ["Ga", 0.8333, 0.6667, 0.4837], ["Ga", 0.8333, 0.1667, 0.4837], ["N", 0.1667, 0.6667, 0.4701], ["N", 0.3333, 1.0, 0.4701], ["N", 0.1667, 0.1667, 0.4701], ["N", 0.3333, 0.5, 0.4701], ["N", 0.5, 0.8333, 0.4701], ["N", 0.5, 0.3333, 0.4701], ["N", 0.6667, 0.6667, 0.4701], ["N", 0.8333, 1.0, 0.4701], ["N", 0.6667, 0.1667, 0.4701], ["N", 0.8333, 0.5, 0.4701], ["N", 0.0, 0.8333, 0.4701], ["N", 1.0, 0.3333, 0.4701], ["Ga", 0.1667, 0.6667, 0.4287], ["Ga", 0.3333, 1.0, 0.4287], ["Ga", 0.1667, 0.1667, 0.4287], ["Ga", 0.3333, 0.5, 0.4287], ["Ga", 0.5, 0.8333, 0.4287], ["Ga", 0.5, 0.3333, 0.4287], ["Ga", 0.6667, 0.6667, 0.4287], ["Ga", 0.8333, 1.0, 0.4287], ["Ga", 0.6667, 0.1667, 0.4287], ["Ga", 0.8333, 0.5, 0.4287], ["Ga", 0.0, 0.8333, 0.4287], ["Ga", 1.0, 0.3333, 0.4287], ["N", 0.0, 0.5, 0.4152], ["N", 0.1667, 0.8333, 0.4152], ["N", 0.0, 0.0, 0.4152], ["N", 0.1667, 0.3333, 0.4152], ["N", 0.3333, 0.6667, 0.4152], ["N", 0.3333, 0.1667, 0.4152], ["N", 0.5, 0.5, 0.4152], ["N", 0.6667, 0.8333, 0.4152], ["N", 0.5, 0.0, 0.4152], ["N", 0.6667, 0.3333, 0.4152], ["N", 0.8333, 0.6667, 0.4152], ["N", 0.8333, 0.1667, 0.4152], ["Ga", 0.0, 0.5, 0.3738], ["Ga", 0.1667, 0.8333, 0.3738], ["Ga", 0.0, 0.0, 0.3738], ["Ga", 0.1667, 0.3333, 0.3738], ["Ga", 0.3333, 0.6667, 0.3738], ["Ga", 0.3333, 0.1667, 0.3738], ["Ga", 0.5, 0.5, 0.3738], ["Ga", 0.6667, 0.8333, 0.3738], ["Ga", 0.5, 0.0, 0.3738], ["Ga", 0.6667, 0.3333, 0.3738], ["Ga", 0.8333, 0.6667, 0.3738], ["Ga", 0.8333, 0.1667, 0.3738], ["N", 0.1667, 0.6667, 0.3602], ["N", 0.3333, 1.0, 0.3602], ["N", 0.1667, 0.1667, 0.3602], ["N", 0.3333, 0.5, 0.3602], ["N", 0.5, 0.8333, 0.3602], ["N", 0.5, 0.3333, 0.3602], ["N", 0.6667, 0.6667, 0.3602], ["N", 0.8333, 1.0, 0.3602], ["N", 0.6667, 0.1667, 0.3602], ["N", 0.8333, 0.5, 0.3602], ["N", 0.0, 0.8333, 0.3602], ["N", 1.0, 0.3333, 0.3602], ["H", 0.3333, 1.0, 0.3387], ["H", 0.1667, 0.1667, 0.3387], ["H", 0.3333, 0.5, 0.3387], ["H", 0.5, 0.8333, 0.3387], ["H", 0.6667, 0.6667, 0.3387], ["H", 0.6667, 0.1667, 0.3387], ["H", 0.8333, 0.5, 0.3387], ["H", 0.0, 0.8333, 0.3387], ["H", 1.0, 0.3333, 0.3387], ["Ga", 0.9988, 0.4978, 0.0005], ["Ga", 0.1637, 0.8382, 0.9986], ["Ga", 0.9975, 0.0005, 0.0009], ["Ga", 0.1677, 0.3344, 0.9999], ["Ga", 0.3329, 0.6657, 0.9971], ["Ga", 0.3341, 0.1698, 0.0021], ["Ga", 0.5001, 0.5032, 0.9988], ["Ga", 0.6684, 0.8338, 0.0012], ["Ga", 0.499, 0.0004, 0.0008], ["Ga", 0.6692, 0.3358, 0.0003], ["Ga", 0.828, 0.6612, 0.002], ["Ga", 0.8329, 0.1658, 0.0012], ["N", 0.1672, 0.6707, 0.0112], ["N", 0.3318, 0.0007, 0.0137], ["N", 0.1652, 0.1672, 0.0141], ["N", 0.3334, 0.5014, 0.0133], ["N", 0.4988, 0.8319, 0.0124], ["N", 0.5022, 0.3375, 0.0129], ["N", 0.6629, 0.6663, 0.0149], ["N", 0.8328, 0.0006, 0.0143], ["N", 0.666, 0.166, 0.0139], ["N", 0.8348, 0.499, 0.0149], ["N", 0.9959, 0.8323, 0.0133], ["N", 0.0012, 0.3317, 0.014], ["Ga", 0.1673, 0.6676, 0.0538], ["Ga", 0.3328, 0.9997, 0.055], ["Ga", 0.1662, 0.1673, 0.0551], ["Ga", 0.3337, 0.5005, 0.0544], ["Ga", 0.4994, 0.8323, 0.0543], ["Ga", 0.501, 0.335, 0.0546], ["Ga", 0.6656, 0.6662, 0.0554], ["Ga", 0.8333, 0.0001, 0.0554], ["Ga", 0.6666, 0.1667, 0.055], ["Ga", 0.8337, 0.4996, 0.0554], ["Ga", 0.9996, 0.8331, 0.0548], ["Ga", 0.0006, 0.3331, 0.055], ["N", 0.0, 0.5, 0.0685], ["N", 0.1667, 0.8333, 0.0685], ["N", 0.0, 0.0, 0.0685], ["N", 0.1667, 0.3333, 0.0685], ["N", 0.3333, 0.6667, 0.0685], ["N", 0.3333, 0.1667, 0.0685], ["N", 0.5, 0.5, 0.0685], ["N", 0.6667, 0.8333, 0.0685], ["N", 0.5, 0.0, 0.0685], ["N", 0.6667, 0.3333, 0.0685], ["N", 0.8333, 0.6667, 0.0685], ["N", 0.8333, 0.1667, 0.0685], ["Ga", 0.0, 0.5, 0.1099], ["Ga", 0.1667, 0.8333, 0.1099], ["Ga", 0.0, 0.0, 0.1099], ["Ga", 0.1667, 0.3333, 0.1099], ["Ga", 0.3333, 0.6667, 0.1099], ["Ga", 0.3333, 0.1667, 0.1099], ["Ga", 0.5, 0.5, 0.1099], ["Ga", 0.6667, 0.8333, 0.1099], ["Ga", 0.5, 0.0, 0.1099], ["Ga", 0.6667, 0.3333, 0.1099], ["Ga", 0.8333, 0.6667, 0.1099], ["Ga", 0.8333, 0.1667, 0.1099], ["N", 0.1667, 0.6667, 0.1234], ["N", 0.3333, 1.0, 0.1234], ["N", 0.1667, 0.1667, 0.1234], ["N", 0.3333, 0.5, 0.1234], ["N", 0.5, 0.8333, 0.1234], ["N", 0.5, 0.3333, 0.1234], ["N", 0.6667, 0.6667, 0.1234], ["N", 0.8333, 1.0, 0.1234], ["N", 0.6667, 0.1667, 0.1234], ["N", 0.8333, 0.5, 0.1234], ["N", 0.0, 0.8333, 0.1234], ["N", 1.0, 0.3333, 0.1234], ["Ga", 0.1667, 0.6667, 0.1648], ["Ga", 0.3333, 1.0, 0.1648], ["Ga", 0.1667, 0.1667, 0.1648], ["Ga", 0.3333, 0.5, 0.1648], ["Ga", 0.5, 0.8333, 0.1648], ["Ga", 0.5, 0.3333, 0.1648], ["Ga", 0.6667, 0.6667, 0.1648], ["Ga", 0.8333, 1.0, 0.1648], ["Ga", 0.6667, 0.1667, 0.1648], ["Ga", 0.8333, 0.5, 0.1648], ["Ga", 0.0, 0.8333, 0.1648], ["Ga", 1.0, 0.3333, 0.1648], ["N", 0.0, 0.5, 0.1784], ["N", 0.1667, 0.8333, 0.1784], ["N", 0.0, 0.0, 0.1784], ["N", 0.1667, 0.3333, 0.1784], ["N", 0.3333, 0.6667, 0.1784], ["N", 0.3333, 0.1667, 0.1784], ["N", 0.5, 0.5, 0.1784], ["N", 0.6667, 0.8333, 0.1784], ["N", 0.5, 0.0, 0.1784], ["N", 0.6667, 0.3333, 0.1784], ["N", 0.8333, 0.6667, 0.1784], ["N", 0.8333, 0.1667, 0.1784], ["Ga", 0.0, 0.5, 0.2198], ["Ga", 0.1667, 0.8333, 0.2198], ["Ga", 0.0, 0.0, 0.2198], ["Ga", 0.1667, 0.3333, 0.2198], ["Ga", 0.3333, 0.6667, 0.2198], ["Ga", 0.3333, 0.1667, 0.2198], ["Ga", 0.5, 0.5, 0.2198], ["Ga", 0.6667, 0.8333, 0.2198], ["Ga", 0.5, 0.0, 0.2198], ["Ga", 0.6667, 0.3333, 0.2198], ["Ga", 0.8333, 0.6667, 0.2198], ["Ga", 0.8333, 0.1667, 0.2198], ["N", 0.1667, 0.6667, 0.2333], ["N", 0.3333, 1.0, 0.2333], ["N", 0.1667, 0.1667, 0.2333], ["N", 0.3333, 0.5, 0.2333], ["N", 0.5, 0.8333, 0.2333], ["N", 0.5, 0.3333, 0.2333], ["N", 0.6667, 0.6667, 0.2333], ["N", 0.8333, 1.0, 0.2333], ["N", 0.6667, 0.1667, 0.2333], ["N", 0.8333, 0.5, 0.2333], ["N", 0.0, 0.8333, 0.2333], ["N", 1.0, 0.3333, 0.2333], ["H", 0.3333, 1.0, 0.2549], ["H", 0.1667, 0.1667, 0.2549], ["H", 0.3333, 0.5, 0.2549], ["H", 0.5, 0.8333, 0.2549], ["H", 0.6667, 0.6667, 0.2549], ["H", 0.6667, 0.1667, 0.2549], ["H", 0.8333, 0.5, 0.2549], ["H", 0.0, 0.8333, 0.2549], ["H", 1.0, 0.3333, 0.2549], ["O", 0.9643, 0.2674, 0.6826], ["O", 0.6562, 0.9899, 0.8583], ["Ta", 0.987, 0.6133, 0.7101], ["O", 0.0705, 0.6426, 0.8025], ["Ta", 0.4832, 0.0258, 0.9244], ["O", 0.233, 0.0583, 0.8089], ["O", 0.5452, 0.691, 0.8056], ["In", 0.4156, 0.7759, 0.8186], ["O", 0.184, 0.2523, 0.735], ["O", 0.2754, 0.5656, 0.8043], ["Ta", 0.3125, 0.4876, 0.9365], ["O", 0.5007, 0.5073, 0.6325], ["O", 0.2531, 0.1583, 0.8654], ["O", 0.3455, 0.1616, 0.6306], ["Ta", 0.9694, 0.3747, 0.8801], ["O", 0.8903, 0.4453, 0.9084], ["O", 0.9976, 0.4508, 0.7173], ["O", 0.1924, 0.7968, 0.6316], ["O", 0.9711, 0.453, 0.9631], ["In", 0.7519, 0.0107, 0.7226], ["Ta", 0.2322, 0.3067, 0.881], ["O", 0.5695, 0.4819, 0.8209], ["O", 0.328, 0.6392, 0.9585], ["O", 0.6834, 0.3222, 0.9622], ["Ta", 0.1033, 0.3525, 0.7123], ["O", 0.8854, 0.6598, 0.8449], ["In", 0.1869, 0.0983, 0.7077], ["O", 0.7743, 0.9541, 0.9091], ["O", 0.7965, 0.8722, 0.7423], ["Ta", 0.5928, 0.9598, 0.6565], ["O", 0.0826, 0.1034, 0.9128], ["O", 0.15, 0.8846, 0.9608], ["O", 0.9762, 0.9785, 0.6313], ["O", 0.0219, 0.5076, 0.6356], ["Ta", 0.4047, 0.4875, 0.8146], ["O", 0.831, 0.1549, 0.9613], ["O", 0.0058, 0.024, 0.9615], ["Ta", 0.8264, 0.326, 0.9404], ["O", 0.4839, 0.1252, 0.8473], ["O", 0.0998, 0.6823, 0.7464], ["Ta", 0.9103, 0.8326, 0.664], ["O", 0.3246, 0.3445, 0.7897], ["O", 0.3325, 0.07, 0.6867], ["O", 0.4875, 0.8841, 0.9053], ["Ta", 0.0718, 0.6934, 0.8388], ["O", 0.7035, 0.088, 0.7599], ["In", 0.7253, 0.6853, 0.8206], ["O", 0.1873, 0.3487, 0.9607], ["O", 0.2107, 0.4977, 0.6787], ["Ta", 0.351, 0.4421, 0.6619], ["O", 0.5161, 0.877, 0.73], ["Ta", 0.4966, 0.9713, 0.7636], ["O", 0.9336, 0.2041, 0.7353], ["Ta", 0.9107, 0.0802, 0.9317], ["O", 0.3158, 0.1761, 0.963], ["O", 0.3512, 0.3573, 0.913], ["O", 0.0243, 0.4068, 0.7755], ["Ta", 0.8964, 0.2152, 0.7762], ["O", 0.9876, 0.1278, 0.7894], ["O", 0.7293, 0.7892, 0.8601], ["In", 0.9061, 0.8034, 0.8774], ["O", 0.4805, 0.9905, 0.9622], ["O", 0.5004, 0.5282, 0.9591], ["O", 0.2443, 0.5376, 0.738], ["Ta", 0.6847, 0.6837, 0.9417], ["O", 0.0107, 0.7756, 0.6857], ["O", 0.1734, 0.6909, 0.6916], ["O", 0.8624, 0.6514, 0.7333], ["O", 0.1886, 0.327, 0.6319], ["Ta", 0.1731, 0.599, 0.7705], ["O", 0.6228, 0.1499, 0.6749], ["Ta", 0.6535, 0.1257, 0.8373], ["O", 0.8336, 0.4928, 0.6832], ["O", 0.3169, 0.0326, 0.9143], ["O", 0.8371, 0.7464, 0.9167], ["O", 0.8024, 0.2803, 0.8609], ["O", 0.0511, 0.267, 0.867], ["O", 0.2728, 0.8416, 0.8371], ["O", 0.4575, 0.5748, 0.6883], ["In", 0.0122, 0.161, 0.653], ["O", 0.5011, 0.0358, 0.6311], ["In", 0.3796, 0.6937, 0.708], ["O", 0.4225, 0.8162, 0.6704], ["In", 0.8284, 0.3234, 0.6607], ["O", 0.5425, 0.9895, 0.8063], ["O", 0.3205, 0.6202, 0.6309], ["Ta", 0.4649, 0.1746, 0.6599], ["O", 0.3417, 0.788, 0.7755], ["O", 0.1941, 0.4577, 0.9047], ["O", 0.7886, 0.2154, 0.8081], ["O", 0.9957, 0.0091, 0.6855], ["In", 0.1798, 0.1545, 0.7748], ["Ta", 0.1956, 0.655, 0.6524], ["O", 0.0991, 0.9748, 0.7469], ["O", 0.7056, 0.8359, 0.9624], ["Ta", 0.187, 0.0427, 0.9404], ["Ta", 0.5893, 0.8107, 0.8828], ["O", 0.6505, 0.1782, 0.9167], ["O", 0.8347, 0.1708, 0.6329], ["O", 0.8482, 0.6862, 0.6328], ["O", 0.7743, 0.6178, 0.9653], ["O", 0.3343, 0.4297, 0.8525], ["O", 0.9319, 0.2465, 0.915], ["O", 0.4834, 0.3499, 0.6733], ["O", 0.8824, 0.7822, 0.7914], ["O", 0.1036, 0.8776, 0.8611], ["O", 0.6399, 0.8697, 0.6294], ["Ta", 0.9169, 0.8169, 0.7535], ["Ta", 0.2821, 0.0316, 0.8433], ["O", 0.7379, 0.7222, 0.6785], ["O", 0.5451, 0.6659, 0.9114], ["O", 0.7327, 0.9805, 0.6814], ["O", 0.2126, 0.2788, 0.6839], ["O", 0.4452, 0.7173, 0.859], ["In", 0.6785, 0.5244, 0.6596], ["O", 0.668, 0.3454, 0.6348], ["O", 0.4232, 0.0748, 0.7552], ["O", 0.0704, 0.5511, 0.8604]]}, "definitions": "The barrier for holes is the channel's valence edge less the insulator's, and that for electrons is the insulator's conduction edge less the channel's. By our own rule, the glass's valence edge passes over one filled level for every 20 anions, which in oxides usually puts it 0.2 to 0.7 eV under the highest, and with nitrogen can put it further. Its conduction edge passes over up to as many empty levels that are spread over fewer than ten atoms.", "run_times": ["r²SCAN and HSE06 on the channel's crystal (4 atoms): 11 s on 16 vCPUs (Intel Xeon).", "melt, quench and vibrations of the glass with PET-MAD, 6 runs (96 atoms): 2,368 to 2,606 s each on 4 vCPUs (AMD EPYC).", "r²SCAN relaxation of the glass in the DFT code, 6 runs (96 atoms): 243 to 528 s each on 16 vCPUs (AMD EPYC).", "levels of the glass in the DFT code, once with HSE06 and twice with dielectric-dependent PBE0, 6 runs (96 atoms): 219 to 619 s each on 16 vCPUs (AMD EPYC, Intel Xeon).", "melt and quench of the insulator on the channel with PET-MAD, 10 runs (286 atoms): 1,297 to 4,021 s each on 16 vCPUs (AMD EPYC).", "r²SCAN relaxation of the stack in the DFT code, 10 runs (376 atoms): 356 to 1,114 s each on 16 vCPUs (AMD EPYC, Intel Xeon)."]}